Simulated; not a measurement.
{"material": "amorphous SiO₂/largely crystalline HfO₂ with an oxide layer of Be, at 3.6×10¹⁴ cations/cm²", "family": "thinner and thicker dipole layers between amorphous silica and largely crystalline hafnia", "design": {"dopant": "Be", "codopant": null, "share": 50, "cations": 4}, "added_cations_1e14_per_cm2": {"Be": 3.63}, "method": "Learned potentials made this structure. NEP89 quenched the two films, and PET-MAD relaxed them, and then, with every mass set to 25 u, melted the middle of the stack at 5000 K, held it at 3200 K for 4.5 ps, cooled it to 1400 K in 9 ps and then to 100 K, and relaxed it. r²SCAN at 500 eV (PAW, Γ point, dipole correction) then relaxed it for up to 12 steps, towards 0.12 eV/Å. Atoms tagged 0 stayed where the potentials put them, and those tagged 2 moved as one body. The undoped stacks' and crystalline oxides' values were calculated beforehand in the DFT code, with the same PAW files. A threshold shift is the vacuum step of a blank, which is the same stack with a layer of HfO₂, less this stack's. The blank's layer has as many cations as this one. What HSE06 adds to the blank is taken from a blank with eight. No cell was tested for whether bonds still join the silica to the hafnia.", "check_against_measurements": "At this dose the method failed its check. With La, Al and Y, mean shifts from the blank were 0.165 V off, where predicting no shift gives 0.166, though the three came out in the measured order. From the stack with no layer, which wasn't the check's zero, they were 0.05 V off. The measured values were interpolated or scaled from other doses, and the other elements and quantities are unchecked at this one. No measured shift was compared for Be.", "limits": "There is no silicon channel, gate metal or fixed charge, and the layer was put at the interface by hand. The potentials have no explicit long-range electrostatics. PET-MAD's energies favour large dipoles more than r²SCAN's do, so it probably exaggerates differences between layers. The slab's free faces can set its gap. The melt's height is fixed by an assumed volume for each oxide, which the added thickness mostly repeats.", "note": "This is one small glass. Its step scatters from glass to glass by 0.6 to 1.2 V, depending on the layer, so only the mean of many is a prediction. A state's shares are as the DFT code divides it among the atoms, and another division would give other shares.", "zero_of_the_shifts": "The blank only adds HfO₂ to HfO₂, which should shift nothing, yet its vacuum step lies 0.21 ± 0.05 V from that of the stack with no layer, for an unknown cause. So the zero of these shifts is unsure by about that much, and those from the blank were mostly more negative than the measured ones.", "threshold_shift_of_all_cells_V": {"mean": 0.007, "standard_error": 0.064, "cells": 128, "mean_from_the_stack_with_no_layer": 0.22}, "r2SCAN": {"vacuum_step_hafnia_less_silica_eV": -1.439, "slab_gap_eV": 4.498, "highest_filled_state_shares": {"Si": 0.0, "O": 0.94, "Hf": 0.06, "Be": 0.0}, "lowest_empty_state_shares": {"Si": 0.0, "O": 0.4, "Hf": 0.6, "Be": 0.0}, "threshold_shift_V": 0.101, "largest_force_left_eV_per_angstrom": 0.104, "dopants": {"Be": {"effective_coordination_number": 2.66, "oxygen_bond_angstrom": 1.522, "share_of_its_oxygens_on_Si": 0.8, "share_of_its_oxygens_on_Hf": 0.3}}, "Si_O_Si_bridges": 43, "oxygens_on_one_Si": 10, "O_O_bonds": 0}, "structure_from_the_learned_potentials": {"cell_angstrom": [10.5, 10.5, 27.0], "elements": "Si O O O O Si Si O O O Si O Si O O Si Si O Si Si O O O O O O O Si O O Si O O O O O O O Si O Si Si O O Si O Si O O O O Si O O O O Si O O O Si O O Si O O Si O O Si Si Si O O O O Hf O O Hf Hf O O O O O Hf O O O O O Hf O O O Hf O O O O O O Hf O O Hf Hf Hf O O O O O Hf O O Hf Hf Hf O O Hf O O Hf O O O O Hf Hf O O Hf O Hf O Hf Hf O Hf Hf O O Be Be Be O Be O O", "tags": "11111010010010001101010101001101001111001001101010010010000111100101101111211121121112111212112221221111212212122111111222222121212211222212222211111111", "positions_angstrom": [[0.464, 7.812, 13.176], [5.647, 8.945, 9.892], [1.102, 6.335, 13.536], [8.497, 8.004, 10.484], [6.859, 0.812, 13.505], [1.683, 9.349, 5.867], [9.25, 6.862, 9.647], [3.358, 4.165, 8.463], [4.925, 0.256, 5.625], [6.928, 8.277, 12.803], [9.61, 0.079, 6.052], [5.833, 0.377, 8.092], [3.537, 1.407, 11.395], [0.012, 7.313, 8.744], [5.95, 8.423, 5.296], [5.747, 9.278, 8.362], [8.308, 2.72, 9.916], [3.857, 2.582, 12.386], [7.364, 8.308, 6.14], [8.133, 0.958, 12.547], [2.105, 6.207, 7.711], [0.876, 4.14, 12.18], [8.967, 1.576, 5.874], [5.321, 3.038, 16.432], [4.511, 8.769, 7.416], [3.01, 9.126, 10.242], [7.072, 8.589, 7.723], [4.584, 9.181, 5.822], [8.929, 2.871, 15.901], [2.146, 0.594, 11.782], [1.116, 0.447, 8.172], [4.661, 0.189, 11.531], [8.209, 4.13, 6.564], [3.106, 8.949, 5.144], [9.407, 7.527, 12.885], [4.478, 5.246, 12.212], [7.92, 1.658, 11.089], [8.796, 10.008, 12.206], [8.014, 2.541, 6.796], [8.266, 6.064, 8.464], [8.335, 8.449, 12.09], [0.682, 6.831, 7.339], [0.907, 7.991, 6.261], [1.052, 8.574, 11.832], [4.453, 9.219, 10.916], [1.533, 2.036, 8.157], [9.98, 2.286, 14.73], [8.243, 2.182, 8.368], [1.403, 4.907, 9.824], [2.145, 10.183, 7.179], [6.48, 2.259, 6.388], [1.685, 9.775, 10.942], [10.131, 0.107, 7.609], [10.202, 5.732, 6.683], [8.926, 8.207, 16.118], [7.892, 6.78, 5.97], [8.597, 5.654, 6.914], [3.987, 2.076, 7.197], [8.492, 9.428, 5.732], [9.653, 5.714, 10.714], [1.339, 4.736, 13.61], [3.604, 6.396, 9.962], [9.868, 3.172, 10.212], [5.31, 1.259, 6.829], [0.48, 10.253, 5.173], [3.489, 1.89, 9.826], [3.064, 2.584, 8.396], [0.896, 10.337, 9.66], [4.582, 7.884, 11.918], [2.675, 5.5, 9.03], [4.769, 6.335, 11.118], [0.186, 4.448, 10.743], [8.978, 5.357, 16.401], [8.803, 0.178, 16.18], [2.016, 9.344, 20.042], [0.652, 8.826, 14.395], [7.322, 9.307, 16.652], [2.933, 7.465, 15.744], [9.015, 9.344, 20.04], [3.899, 9.077, 15.995], [2.194, 6.917, 17.601], [3.767, 9.018, 21.855], [0.474, 7.999, 17.484], [3.83, 0.603, 18.149], [2.17, 10.123, 16.43], [2.012, 1.372, 19.84], [0.204, 4.265, 16.735], [1.83, 5.326, 16.299], [3.815, 5.438, 18.023], [5.516, 4.093, 20.041], [7.234, 0.173, 18.21], [9.016, 4.096, 20.044], [5.538, 6.826, 17.719], [5.794, 0.269, 16.013], [3.765, 1.325, 21.795], [0.264, 6.577, 21.805], [3.767, 10.457, 20.324], [7.295, 3.934, 9.969], [7.266, 6.576, 21.8], [2.017, 4.096, 20.039], [0.253, 5.569, 18.264], [0.152, 0.156, 18.135], [4.814, 9.463, 14.118], [5.607, 1.466, 17.668], [0.268, 3.766, 21.854], [5.754, 8.135, 16.175], [5.515, 7.872, 21.431], [0.265, 10.459, 20.325], [7.165, 4.208, 16.615], [7.264, 3.766, 21.856], [2.642, 2.888, 16.78], [0.265, 9.02, 21.854], [9.013, 1.372, 19.844], [7.345, 2.693, 17.931], [3.716, 4.418, 16.139], [7.352, 7.923, 18.126], [7.145, 5.388, 18.202], [9.034, 1.509, 17.7], [9.15, 6.929, 17.707], [9.015, 7.872, 21.431], [9.017, 6.623, 19.846], [3.767, 6.576, 21.803], [5.515, 2.62, 21.43], [5.513, 1.371, 19.844], [0.265, 1.326, 21.797], [1.918, 1.271, 17.627], [7.264, 9.017, 21.855], [3.877, 8.105, 17.969], [5.513, 6.619, 19.847], [0.341, 3.786, 14.602], [9.016, 2.621, 21.43], [2.015, 7.873, 21.434], [0.467, 1.278, 15.506], [6.151, 6.285, 10.347], [0.266, 5.211, 20.331], [5.517, 9.342, 20.038], [3.766, 5.21, 20.329], [7.266, 1.325, 21.801], [0.112, 9.59, 16.1], [7.266, 5.208, 20.329], [2.014, 6.623, 19.85], [2.016, 2.621, 21.426], [7.267, 10.459, 20.327], [3.765, 3.767, 21.854], [0.194, 2.707, 17.947], [3.85, 4.019, 12.783], [5.502, 8.458, 13.164], [5.806, 0.171, 14.367], [9.267, 1.865, 13.372], [7.027, 5.324, 9.668], [2.884, 4.37, 14.076], [5.612, 5.465, 16.091]]}, "structure_after_r2SCAN": {"cell_angstrom": [10.5, 10.5, 27.0], "elements": "Si O O O O Si Si O O O Si O Si O O Si Si O Si Si O O O O O O O Si O O Si O O O O O O O Si O Si Si O O Si O Si O O O O Si O O O O Si O O O Si O O Si O O Si O O Si Si Si O O O O Hf O O Hf Hf O O O O O Hf O O O O O Hf O O O Hf O O O O O O Hf O O Hf Hf Hf O O O O O Hf O O Hf Hf Hf O O Hf O O Hf O O O O Hf Hf O O Hf O Hf O Hf Hf O Hf Hf O O Be Be Be O Be O O", "tags": "11111010010010001101010101001101001111001001101010010010000111100101101111211121121112111212112221221111212212122111111222222121212211222212222211111111", "positions_angstrom": [[0.493, 7.878, 13.107], [5.68, 8.94, 9.89], [1.146, 6.406, 13.428], [8.51, 8.035, 10.471], [6.904, 0.892, 13.448], [1.683, 9.349, 5.867], [9.249, 6.88, 9.644], [3.358, 4.165, 8.463], [4.925, 0.256, 5.625], [6.946, 8.322, 12.769], [9.61, 0.079, 6.052], [5.833, 0.377, 8.092], [3.574, 1.416, 11.382], [0.012, 7.313, 8.744], [5.95, 8.423, 5.296], [5.747, 9.278, 8.362], [8.276, 2.751, 9.891], [3.908, 2.587, 12.376], [7.364, 8.308, 6.14], [8.164, 1.008, 12.479], [2.105, 6.207, 7.711], [0.959, 4.179, 12.077], [8.967, 1.576, 5.874], [5.358, 3.228, 16.262], [4.511, 8.769, 7.416], [3.046, 9.158, 10.198], [7.072, 8.589, 7.723], [4.584, 9.181, 5.822], [8.965, 3.031, 15.734], [2.201, 0.581, 11.789], [1.116, 0.447, 8.172], [4.713, 0.215, 11.473], [8.209, 4.13, 6.564], [3.106, 8.949, 5.144], [9.425, 7.592, 12.881], [4.64, 5.235, 12.186], [7.881, 1.67, 11.029], [8.829, 10.054, 12.172], [8.014, 2.541, 6.796], [8.266, 6.064, 8.464], [8.356, 8.498, 12.066], [0.682, 6.831, 7.339], [0.907, 7.991, 6.261], [1.06, 8.575, 11.734], [4.478, 9.236, 10.89], [1.533, 2.036, 8.157], [10.014, 2.418, 14.588], [8.243, 2.182, 8.368], [1.343, 4.905, 9.714], [2.145, 10.183, 7.179], [6.48, 2.259, 6.388], [1.721, 9.795, 10.91], [10.131, 0.107, 7.609], [10.202, 5.732, 6.683], [8.948, 8.389, 15.946], [7.892, 6.78, 5.97], [8.597, 5.654, 6.914], [3.987, 2.076, 7.197], [8.492, 9.428, 5.732], [9.644, 5.738, 10.72], [1.397, 4.818, 13.489], [3.564, 6.37, 10.02], [9.83, 3.195, 10.214], [5.31, 1.259, 6.829], [0.48, 10.253, 5.173], [3.486, 1.904, 9.825], [3.064, 2.584, 8.396], [0.904, 10.365, 9.661], [4.6, 7.895, 11.894], [2.675, 5.5, 9.03], [4.81, 6.349, 11.091], [0.172, 4.469, 10.691], [9.006, 5.535, 16.22], [8.834, 0.362, 16.0], [2.053, 9.554, 19.858], [0.73, 8.927, 14.286], [7.342, 9.492, 16.467], [2.978, 7.603, 15.582], [9.052, 9.554, 19.856], [3.901, 9.239, 15.849], [2.206, 7.083, 17.434], [3.804, 9.227, 21.67], [0.495, 8.178, 17.322], [3.862, 0.783, 17.979], [2.194, 10.286, 16.279], [2.049, 1.581, 19.656], [0.222, 4.443, 16.576], [1.858, 5.477, 16.143], [3.846, 5.621, 17.86], [5.552, 4.302, 19.856], [7.264, 0.375, 18.02], [9.053, 4.305, 19.86], [5.566, 7.018, 17.542], [5.773, 0.437, 15.86], [3.802, 1.534, 21.61], [0.301, 6.787, 21.621], [3.804, 10.666, 20.14], [7.256, 3.958, 9.927], [7.303, 6.785, 21.616], [2.054, 4.305, 19.855], [0.279, 5.764, 18.082], [0.175, 0.342, 17.955], [4.807, 9.589, 13.972], [5.631, 1.658, 17.491], [0.305, 3.976, 21.67], [5.782, 8.314, 16.004], [5.552, 8.081, 21.246], [0.302, 10.668, 20.141], [7.196, 4.399, 16.442], [7.301, 3.976, 21.672], [2.708, 3.053, 16.623], [0.302, 9.229, 21.669], [9.05, 1.582, 19.66], [7.378, 2.893, 17.752], [3.757, 4.599, 15.989], [7.376, 8.131, 17.952], [7.194, 5.599, 18.017], [9.06, 1.693, 17.524], [9.161, 7.111, 17.524], [9.052, 8.082, 21.247], [9.054, 6.833, 19.662], [3.804, 6.785, 21.618], [5.552, 2.83, 21.246], [5.55, 1.58, 19.66], [0.302, 1.535, 21.613], [1.95, 1.454, 17.449], [7.301, 9.227, 21.671], [3.894, 8.284, 17.799], [5.55, 6.828, 19.663], [0.377, 3.907, 14.466], [9.052, 2.83, 21.246], [2.052, 8.082, 21.25], [0.52, 1.435, 15.371], [6.145, 6.335, 10.241], [0.303, 5.42, 20.147], [5.553, 9.552, 19.854], [3.803, 5.419, 20.145], [7.303, 1.534, 21.617], [0.143, 9.758, 15.948], [7.303, 5.417, 20.144], [2.051, 6.833, 19.665], [2.053, 2.83, 21.242], [7.304, 10.668, 20.143], [3.802, 3.976, 21.67], [0.228, 2.891, 17.78], [3.921, 4.039, 12.715], [5.518, 8.51, 13.12], [5.781, 0.301, 14.239], [9.323, 1.945, 13.236], [7.027, 5.35, 9.602], [2.934, 4.46, 13.949], [5.644, 5.654, 15.925]]}, "run_times": ["melt and quench of 2 cells with the learned potential PET-MAD, 64 runs (152 atoms): 2,042 to 4,110 s each on 4 vCPUs (AMD EPYC, Intel Xeon).", "r²SCAN relaxation, 128 runs (152 atoms): 95 to 919 s each on 16 vCPUs (AMD EPYC, Intel Xeon).", "HSE06 single point, 4 runs (152 atoms): 384 to 696 s each on 16 vCPUs (AMD EPYC, Intel Xeon)."]}